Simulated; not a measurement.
{"formula": "Ti4VS8", "space_group": "R-3m", "property": "Bader charges", "method": {"name": "r²SCAN, with Bader's analysis of the density", "program": "our DFT code", "known_error": "In our tests on over 100 crystals, our DFT code's and VASP's mean charges of an element differed by 0.01 e in the median, and by about 0.3 e at most, in perchlorates, where our DFT code's match a calculation with all the electrons."}, "notes": ["Sites are numbered by element in the order of the structure's list, and are given only where an element's atoms differ by 0.05 e or more.", "A Bader charge is not an oxidation state: in a salt it's usually smaller, and in an alloy it also counts how the atoms share the space.", "Our own script averages the atoms' charges, and gives any maximum of the density on a bond between two like atoms of a non-metal or metalloid to those atoms.", "Electrons between the atoms, as in an electride, count as an atom's unless the density has a maximum there.", "The remaining notes are on the crystal's structure and ground state.", "Without a U, r²SCAN can turn an insulating sulfide or selenide with moments into a metal, as r²SCAN did GaV₄S₈ in our tests, though most such metals had no gap in HSE06 either.", "r²SCAN can give a metal moments that are too large, or that the real one lacks, and can choose the wrong order."], "structure": {"cell": {"a": 6.876, "c": 17.48}, "sites": [["Ti", "3a", 0, 0, 0], ["Ti", "9e", 0.5, 0, 0], ["V", "3b", 0, 0, 0.5], ["S", "6c", 0, 0, 0.2542], ["S", "18h", 0.1664, 0.8336, 0.0823]], "relaxed_in": "r²SCAN", "starting_structure": "a calculated one from the Alexandria database"}, "values": {"mean_charges_e": {"Ti": 1.79, "V": 1.42, "S": -1.07}, "charges_of_unlike_sites_e": {"Ti1": 1.75, "Ti2": 1.81, "S1": -0.98, "S2": -1.1}, "mean_basin_volumes_Å3": {"Ti": 9.0, "V": 10.5, "S": 24.0}}, "ground_state": {"method": "r²SCAN", "program": "our DFT code", "energy_above_hull_meV_per_atom": 38, "magnetic_order": "ferrimagnetic"}, "notes_on_the_results": {"notes": ["The remaining notes are on the crystal's structure and ground state.", "The crystal lies 38 meV per atom above another structure of this formula, one built by analogy with a form of FeTi₄S₈, in space group C2/m."]}, "run_times": {"this_property": ["Our DFT code, r²SCAN single point with Bader charges (13 atoms, 7×7×7 k-mesh, spin-polarised): 23 s on 16 vCPUs (AMD EPYC)."]}}